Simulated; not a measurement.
{"formula": "Ni8Ga", "space_group": "I4/mmm", "property": "phonon-limited electrical resistivity", "method": {"name": "An attempt at harmonic phonons and their coupling to each spin's electrons by linear response in PBEsol, without spin–orbit coupling, and then at the Boltzmann equation with the spins held as they came out, whose result our own script scales to the converged plasma energies", "program": "dft"}, "notes": ["Magnons and disorder of the spins are left out. They add to the resistivity and mix the two spins' currents, the more so the nearer the ordering temperature is, which isn't calculated here.", "These numbers are for spins that are held in order, which can itself make directions differ. If the real crystal orders only below 300 K, or not at all, then at 300 K its current isn't polarised, and any disordered moments may scatter more than the phonons do.", "It's in PBEsol since we don't run r²SCAN's linear response on magnets.", "The remaining notes are on the crystal's structure and ground state.", "r²SCAN can give a metal moments that are too large, or that the real one lacks, and can choose the wrong order."], "caution": "Some of these results are doubtful; see the notes after them.", "structure": {"cell": {"a": 7.421, "c": 3.512}, "sites": [["Ni", "8h", 0.3318, 0.3318, 0], ["Ni", "8i", 0.3355, 0, 0], ["Ga", "2a", 0, 0, 0]], "relaxed_in": "r²SCAN", "starting_structure": "a calculated one from the Alexandria database"}, "values": {"resistivity_300K_microohm_cm": null}, "ground_state": {"method": "r²SCAN", "program": "dft", "energy_above_hull_meV_per_atom": 25, "magnetic_order": "ferromagnetic"}, "notes_on_the_results": {"notes": ["No value is given. Its moments change by 22% with the smearing and k-points of the linear response, so they are too fragile for it.", "The run's numbers follow all the same. They may be far off.", "The DFT code relaxed the crystal again in PBEsol, starting from the ground state's magnetic order, where its volume is 1.1% smaller. The moments within its atoms' spheres are 32% below the ground state's, and its net moment is 2.98 μB per formula unit, against the ground state's 4.18. Linear response gave its harmonic phonons and their coupling to each spin's electrons, on a mesh that stands for a supercell 15 Å wide.", "With the spins held as they came out, the Boltzmann equation gives a perfect crystal 3.74 μΩ cm from phonons at 300 K, as the inverse of its mean conductivity. It is 3.82 in the plane of a and b, and 3.59 along c. The mean free path, weighted by the current, is 33.6 nm.", "Carriers, in PBEsol: those of the majority spin have a plasma energy of 4.32 eV and 0.24 states per eV per atom, with λ = 0.074 and λ_tr = 0.078. Those of the minority have a plasma energy of 3.05 eV and 0.91 states per eV per atom, with λ = 0.25 and λ_tr = 0.26. λ_tr counts each collision by how much it turns the current.", "By Ziman's formula, each spin's conductivity goes as its plasma energy squared over λ_tr. If only phonons scatter, and no collision flips a spin, the current's spin polarisation is then +74%.", "By Drude's formula, the resistivity is scaled from the plasma energies on the Fermi surface's mesh to the converged ones. On half as many points along each axis of that mesh, it differs by up to 8%. For any spin that carries much of the current, the full mesh's density of states is within 3% of the converged one. The phonons' own mesh wasn't refined."], "on_the_method": {"known_error": "It leaves out magnons and disorder of the spins, and in our tests it gave 0.24 to 0.79 times the measured resistivities of seven magnets that are ordered at 300 K, and Fe's current a polarisation of 21%, against 77% measured in a film (arXiv:2412.20531). Those runs had passed the checks that this one failed."}}, "run_times": {"this_property": ["PBEsol single point, 2 runs (9 atoms, spin-polarised): 9 s (81 k-points) and 27 s (1,029 k-points) on 4 vCPUs (Intel Xeon).", "PBEsol relaxation (9 atoms, 375 k-points, spin-polarised, 7 steps): 31 s on 4 vCPUs (Intel Xeon).", "PBEsol DFPT electron–phonon coupling with its ground state and Boltzmann resistivity (9 atoms, 192 k-points, 24-point q-mesh, 5,184-point fine k- and q-mesh, spin-polarised): 95 min on 60 vCPUs (Intel Xeon).", "Together these used 95 vCPU-hours."]}}